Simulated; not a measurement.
{"formula": "Ag4Hg3Sn2Se9", "space_group": "P1", "property": "electronic permittivity and Born charges", "method": {"name": "HSE06 perturbation theory, with the ions held, on the structure from r²SCAN+rVV10", "program": "dft", "known_error": "In our tests of HSE06 on 19 crystals without moments, the electronic permittivity was typically 2% from the measured one, and at worst 35% too low."}, "notes": ["The structure's stability wasn't tested in HSE06.", "The values leave out spin–orbit coupling.", "The remaining notes are on the crystal's structure and ground state.", "r²SCAN+rVV10 puts Cu's and Ag's filled d levels too high, so such a compound's gap is typically 0.6 to 1.1 eV too narrow, and can close."], "caution": "Some of these results are doubtful; see the notes after them.", "values": {"electronic_permittivity": null, "refractive_index": null, "principal_refractive_indices": null, "birefringence": null, "reflectance_below_the_gap": null, "electronic_polarisability_Å3_per_formula_unit": null, "electronic_permittivity_tensor": null, "born_charges_e": null}, "structure": {"cell": {"a": 7.378, "b": 7.234, "c": 10.409, "alpha": 93.43, "beta": 89.21, "gamma": 119.06}, "sites": [["Ag", "1a", 0, 0, 0], ["Ag", "1a", 0.0659, 0.6698, 0.2767], ["Ag", "1a", 0.0318, 0.348, 0.6717], ["Ag", "1a", 0.3008, 0.6136, -0.1065], ["Hg", "1a", 0.3139, 0.4265, 0.3386], ["Hg", "1a", 0.8131, 0.8084, 0.5416], ["Hg", "1a", 0.6887, 0.0466, 0.2542], ["Sn", "1a", 0.3714, 1.0151, 0.6146], ["Sn", "1a", 0.6569, 0.3387, -0.0367], ["Se", "1a", -0.0422, 0.3379, 0.4113], ["Se", "1a", 0.0542, 0.0065, 0.729], ["Se", "1a", 0.4078, 0.6944, 0.658], ["Se", "1a", 0.3436, 1.0438, 0.3731], ["Se", "1a", 0.3401, 0.3562, 0.0456], ["Se", "1a", 0.6812, 0.366, 0.7123], ["Se", "1a", 0.6359, -0.0166, 0.0061], ["Se", "1a", 0.6955, 0.6849, 0.3146], ["Se", "1a", 1.0104, 0.649, 0.0267]], "relaxed_in": "r²SCAN+rVV10", "starting_structure": "a calculated one from the Materials Project"}, "ground_state": {"method": "r²SCAN+rVV10", "program": "dft", "energy_above_hull_meV_per_atom": 28, "magnetic_order": "none"}, "notes_on_the_results": {"notes": ["The numbers that follow are only as calculated, and are too unsure to count as results. The response to a field didn't converge with the k-points of our usual mesh, and no finer one was run.", "Electronic permittivity ε∞, with the ions held: principal values of 7.03, 7.68 and 8.29, with a mean of 7.67. Well below the gap and above the vibrations, the mean gives a refractive index of 2.769, and the birefringence is 0.227.", "Born charges in e, as means over directions, with their range over an element's sites: Ag +1.14 to +1.21, Hg +1.92 to +2.61, Sn +2.87 to +2.98, Se −2.22 to −1.59.", "Where the gap without exact exchange is narrow or closed, as it is here, HSE06's electronic permittivity can be far off.", "The remaining notes are on the crystal's structure and ground state.", "The crystal's relaxation moved far from the starting structure."]}, "run_times": {"this_property": ["HSE06 single point (18 atoms, 18 k-points): 82 s on 16 vCPUs (Intel Xeon).", "HSE06 DFPT permittivity and Born charges with their ground state (18 atoms, 18 k-points): 16 min on 32 vCPUs (AMD EPYC).", "Together these used 8.9 vCPU-hours."]}}